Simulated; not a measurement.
{"formula": "ZnGaAlO4", "space_group": "Imma", "property": "vacancy", "of": {"defect": "Zn vacancy", "charge": 0}, "method": {"name": "r²SCAN supercell, relaxed in a fixed cell", "program": "dft", "known_error": "In 25 pure metals the vacancy's energy was 0.3 eV from the measured one on average and up to 1.1 eV off, and five vacancies other than O's in compounds with a gap were 0.2 to 1.1 eV too low; no alloy or metallic compound was checked, and of magnetic compounds only two oxides, whose O vacancies were 0.3 and 0.9 eV too high."}, "notes": ["It is in a supercell of 84 atoms that repeats every 10.0 Å.", "In the compound the chemical potential of Zn is at most its element's, and wherever it is lower, the vacancy costs less by as much.", "Only the neutral defect was calculated, though in a crystal with a gap a charged one may cost less.", "The remaining notes are on the crystal's structure and ground state.", "The gap in r²SCAN is typically 20 to 30% too narrow, by our tests."], "caution": "Some of these results are doubtful; see the notes after them.", "structure": {"cell": {"a": 5.76, "b": 5.835, "c": 8.22}, "sites": [["Zn", "4e", 0, 0.25, 0.6266], ["Ga", "4a", 0, 0, 0], ["Al", "4c", 0.25, 0.25, 0.25], ["O", "8h", 0, 0.0309, 0.2414], ["O", "8i", 0.2298, 0.25, 0.0176]], "relaxed_in": "r²SCAN", "starting_structure": "a calculated one from the Alexandria database"}, "values": {"formation_energy_with_its_atom_put_in_its_element_eV": 7.39, "the_same_with_no_atom_moved_eV": 7.68, "element_as": "hcp Zn (space group P6_3/mmc)", "change_of_net_moment_muB": 2.0}, "ground_state": {"method": "r²SCAN", "program": "dft", "energy_above_hull_meV_per_atom": 8, "magnetic_order": "none"}, "notes_on_the_results": {"notes": ["Relaxing moves the nearest atoms: 4 O by 0.09 Å outwards on average.", "The crystal's gap in r²SCAN is 3.93 eV, and the vacancy leaves 1.0 electrons in it, about 0.3 eV above the valence band, and 2.0 empty states in it, about 0.4 eV above the valence band.", "Many real oxides, nitrides and halides trap a hole on one or two anions beside a cation's vacancy, and a functional without exact exchange tends to spread it. So such a vacancy's empty levels may lie much deeper in the gap, and nothing here shows that it is a shallow acceptor.", "A learned potential (PET-OMat) gave DFT its first guess, and found no other low minimum by pushing the atoms around this vacancy. Three further starting structures for DFT had a new bond between two of the vacancy's anions. Those gave no clearly lower form."]}, "run_times": {"this_property": ["The learned potential PET-OMat, relaxations of a supercell with a vacancy (83 atoms, 1 defect position): 51 s on 16 vCPUs (Intel Xeon).", "r²SCAN relaxation in a fixed cell, 9 runs (8 k-points): from 27 s (83 atoms, 5 steps) to 2.4 min (83 atoms, spin-polarised, 6 steps) on 16 vCPUs (AMD EPYC), summing to 10 min.", "r²SCAN single point, 18 runs (83 atoms, spin-polarised): from 33 s (8 k-points) to 1.8 min (3×3×3 k-mesh) on 16 vCPUs (AMD EPYC), summing to 16 min.", "r²SCAN single point, 2 runs (14 atoms): 6 s (162 k-points) and 8 s (48 k-points) on 4 vCPUs.", "Together these used 7.1 vCPU-hours.", "Its runs, timed or not, include those on the perfect crystal, but not any shared ones behind its element's energy."]}}